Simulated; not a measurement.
{"material": "La(001) on Pd₂Si(0001) (Fe₂P structure)", "family": "metal films on ceramics with which they would react", "design": {"metal": "La(001)", "substrate": "Pd2Si(0001)"}, "interface": "La(001) on Pd₂Si(0001) (Fe₂P structure)", "metal_structure": "fcc", "model": "A clean film on a clean face, at 0 K. It is strained to a common cell with at least six of its atoms to a layer, and never to a smaller one or a multiple of that, even where the two lattices match, so it usually meets the face at many different sites. The work of adhesion is the work to part them, or twice the metal's surface energy if that is less. The contact angle follows from it by the Young–Dupré equation.", "method": "r²SCAN+rVV10 with PAW at 450 eV, in the DFT code. The learned potential PET-MAD searched for the face's reconstruction and the film's placing, and DFT relaxed the lowest that it found, with the ceramic's lower half held and the film's outer layers rigid. There is no dipole correction. Each material's crystal and surface energy, and an insulator's band edges, were calculated once beforehand, and aren't among this design's timed runs.", "check_against_measurements": {"summary": "This method failed its check. On 45 pairs that would react, changes in the work of adhesion were 1.3 J/m² from those of liquid drops, mostly read at second hand, where 0.45 was allowed and predicting none gives 0.94. Under half of the large changes had the right sign. The drops' works were divided by 0.78, for temperature. A real drop lies on the products of its reaction, while this film lies on the unreacted crystal. The angle was not scored, and the height and any barrier are unchecked.", "properties": {}}, "warnings": ["To fit the cell, the film is strained by over 7% in one direction, far more than a thick film would hold. The work to part is that strained film's, while the metal's surface energy, which sets the contact angle and caps the work of adhesion, is the unstrained one."], "caution": "Some of these results are doubtful; see the notes after them.", "work_of_adhesion_J_per_m2": 1.68, "work_to_part_J_per_m2": 2.88, "work_to_part_before_sides_relax_J_per_m2": 3.56, "work_to_part_by_PET_MAD_J_per_m2": 2.35, "given_back_as_sides_relax_J_per_m2": {"film": 0.29, "ceramic": 0.39}, "contact_angle_degrees": 0, "metal_surface_energy_J_per_m2": 0.84, "ceramic_surface_energy_mean_of_both_faces_J_per_m2": 1.91, "first_layer_above_highest_ceramic_atom_angstrom": 1.36, "first_layer_to_nearest_ceramic_atom": {"La–Pd": {"least_angstrom": 2.63, "mean_angstrom": 2.91, "film_atoms": 8, "film_atoms_near_the_least": 4, "near_means_within_angstrom": 0.35}, "La–Si": {"least_angstrom": 2.94, "mean_angstrom": 3.15, "film_atoms": 8, "film_atoms_near_the_least": 6, "near_means_within_angstrom": 0.35}}, "in_the_top_angstrom_of_a_cell_of_the_bare_face": "1 Si and 3 Pd", "area_angstrom2": 108.4, "film_principal_strains": [0.0696, -0.0737], "angle_as_laid_between_film_shortest_in_plane_bond_and_face_shortest_repeat_degrees": 10.9, "k_mesh": [3, 3, 1], "crystals": ["Pd₂Si is indexed in P-62m, with a = 6.460 Å, c = 3.479 Å, as DFT relaxed it. It started from the Crystallography Open Database's entry 9017376, which PET-MAD relaxed first."], "structure_relaxed_by_PET_MAD": {"cell_angstrom": [[0.0, -11.189, 0.0], [9.69, -5.595, 0.0], [0.0, 0.0, 30.145]], "elements": ["Pd", "Pd", "Pd", "Pd", "Pd", "Pd", "Pd", "Pd", "Pd", "Si", "Si", "Si", "Si", "Si", "Si", "Pd", "Pd", "Pd", "Pd", "Pd", "Pd", "Pd", "Pd", "Pd", "Si", "Si", "Si", "Pd", "Pd", "Pd", "Pd", "Pd", "Pd", "Pd", "Pd", "Pd", "Si", "Si", "Si", "Si", "Si", "Si", "Pd", "Pd", "Pd", "Pd", "Pd", "Pd", "Pd", "Pd", "Pd", "Si", "Si", "Si", "Pd", "Pd", "Pd", "Pd", "Pd", "Pd", "Pd", "Pd", "Pd", "Si", "Si", "Si", "Si", "Si", "Si", "Pd", "Pd", "Pd", "Pd", "Pd", "Pd", "Pd", "Pd", "Pd", "Si", "Si", "Si", "La", "La", "La", "La", "La", "La", "La", "La", "La", "La", "La", "La", "La", "La", "La", "La", "La", "La", "La", "La", "La", "La", "La", "La", "La", "La", "La", "La", "La", "La", "La", "La"], "positions_angstrom": [[4.684, -11.189, 5.5], [1.454, -5.594, 5.5], [7.914, -5.594, 5.5], [0.887, -9.653, 5.502], [7.347, -9.653, 5.502], [4.117, -4.058, 5.502], [4.117, -7.134, 5.5], [0.887, -1.539, 5.5], [7.347, -12.729, 5.5], [9.69, -13.056, 5.772], [6.46, -7.461, 5.772], [3.23, -1.866, 5.772], [3.228, -9.325, 5.774], [9.688, -9.325, 5.774], [6.458, -3.73, 5.774], [2.514, -11.192, 7.216], [8.974, -11.192, 7.216], [5.744, -5.597, 7.216], [1.972, -7.772, 7.216], [8.432, -7.772, 7.216], [5.202, -13.367, 7.216], [5.201, -9.013, 7.217], [1.971, -3.418, 7.217], [8.431, -14.608, 7.217], [6.459, -11.19, 7.144], [3.229, -5.596, 7.144], [9.689, -5.596, 7.144], [4.75, -11.19, 8.963], [1.52, -5.595, 8.963], [7.981, -5.595, 8.963], [0.855, -9.709, 8.963], [7.315, -9.709, 8.963], [4.085, -4.114, 8.963], [4.085, -7.076, 8.963], [0.855, -1.481, 8.963], [7.315, -12.67, 8.963], [0.0, -7.46, 8.963], [6.46, -7.46, 8.963], [3.23, -1.865, 8.963], [3.23, -9.325, 8.963], [0.0, -3.73, 8.963], [6.46, -3.73, 8.963], [2.547, -11.202, 10.813], [9.049, -11.179, 10.681], [5.738, -5.656, 10.682], [1.934, -7.818, 10.739], [8.57, -7.885, 10.792], [5.104, -13.34, 10.694], [5.189, -9.068, 10.794], [1.857, -3.336, 10.784], [8.495, -14.544, 10.67], [6.443, -11.141, 10.747], [3.177, -5.621, 10.723], [0.103, -0.046, 10.756], [4.667, -11.341, 12.656], [1.512, -5.557, 12.493], [8.004, -5.567, 12.292], [0.817, -9.696, 12.554], [7.544, -9.796, 12.601], [4.028, -4.093, 12.388], [4.075, -7.146, 12.453], [0.815, -1.367, 12.892], [7.3, -12.647, 12.337], [-0.001, -7.446, 12.4], [6.512, -7.529, 12.326], [3.118, -1.919, 12.508], [3.199, -9.375, 12.68], [9.8, -9.246, 12.709], [6.444, -3.728, 12.153], [2.267, -10.396, 14.853], [9.052, -11.765, 14.438], [5.767, -5.521, 13.894], [1.912, -7.613, 14.208], [7.852, -7.376, 14.412], [5.575, -13.76, 14.266], [5.395, -9.124, 14.01], [2.013, -3.469, 14.331], [8.201, -14.53, 14.125], [6.508, -11.433, 14.335], [3.35, -5.559, 14.276], [9.356, -5.386, 14.388], [7.33, -12.779, 16.975], [10.234, -18.2, 16.677], [13.451, -18.132, 15.836], [8.081, -20.742, 16.125], [11.431, -21.983, 16.764], [6.688, -16.331, 16.366], [10.181, -14.299, 16.438], [13.936, -24.908, 16.118], [5.625, -10.732, 19.369], [8.477, -15.557, 19.308], [12.228, -16.052, 18.915], [7.116, -18.72, 19.27], [10.903, -19.319, 19.432], [14.334, -20.056, 19.109], [9.461, -22.825, 19.322], [13.348, -23.732, 19.358], [7.149, -13.152, 22.03], [9.571, -17.349, 22.03], [13.205, -18.048, 22.03], [8.36, -20.845, 22.03], [11.994, -21.545, 22.03], [5.938, -16.649, 22.03], [10.783, -13.852, 22.03], [14.417, -25.741, 22.03], [5.938, -11.054, 24.645], [8.36, -15.25, 24.645], [11.994, -15.95, 24.645], [7.149, -18.747, 24.645], [10.783, -19.447, 24.645], [14.417, -20.146, 24.645], [9.571, -22.943, 24.645], [13.205, -23.643, 24.645]]}, "structure_relaxed_by_DFT": {"cell_angstrom": [[0.0, -11.189, 0.0], [9.69, -5.595, 0.0], [0.0, 0.0, 30.145]], "elements": ["Pd", "Pd", "Pd", "Pd", "Pd", "Pd", "Pd", "Pd", "Pd", "Si", "Si", "Si", "Si", "Si", "Si", "Pd", "Pd", "Pd", "Pd", "Pd", "Pd", "Pd", "Pd", "Pd", "Si", "Si", "Si", "Pd", "Pd", "Pd", "Pd", "Pd", "Pd", "Pd", "Pd", "Pd", "Si", "Si", "Si", "Si", "Si", "Si", "Pd", "Pd", "Pd", "Pd", "Pd", "Pd", "Pd", "Pd", "Pd", "Si", "Si", "Si", "Pd", "Pd", "Pd", "Pd", "Pd", "Pd", "Pd", "Pd", "Pd", "Si", "Si", "Si", "Si", "Si", "Si", "Pd", "Pd", "Pd", "Pd", "Pd", "Pd", "Pd", "Pd", "Pd", "Si", "Si", "Si", "La", "La", "La", "La", "La", "La", "La", "La", "La", "La", "La", "La", "La", "La", "La", "La", "La", "La", "La", "La", "La", "La", "La", "La", "La", "La", "La", "La", "La", "La", "La", "La"], "positions_angstrom": [[4.684, -11.189, 5.5], [1.454, -5.594, 5.5], [7.914, -5.594, 5.5], [0.887, -9.653, 5.502], [7.347, -9.653, 5.502], [4.117, -4.058, 5.502], [4.117, -7.134, 5.5], [0.887, -1.539, 5.5], [7.347, -12.729, 5.5], [9.69, -13.056, 5.772], [6.46, -7.461, 5.772], [3.23, -1.866, 5.772], [3.228, -9.325, 5.774], [9.688, -9.325, 5.774], [6.458, -3.73, 5.774], [2.514, -11.192, 7.216], [8.974, -11.192, 7.216], [5.744, -5.597, 7.216], [1.972, -7.772, 7.216], [8.432, -7.772, 7.216], [5.202, -13.367, 7.216], [5.201, -9.013, 7.217], [1.971, -3.418, 7.217], [8.431, -14.608, 7.217], [6.459, -11.19, 7.144], [3.229, -5.596, 7.144], [9.689, -5.596, 7.144], [4.75, -11.19, 8.963], [1.52, -5.595, 8.963], [7.981, -5.595, 8.963], [0.855, -9.709, 8.963], [7.315, -9.709, 8.963], [4.085, -4.114, 8.963], [4.085, -7.076, 8.963], [0.855, -1.481, 8.963], [7.315, -12.67, 8.963], [0.0, -7.46, 8.963], [6.46, -7.46, 8.963], [3.23, -1.865, 8.963], [3.23, -9.325, 8.963], [0.0, -3.73, 8.963], [6.46, -3.73, 8.963], [2.52, -11.198, 10.789], [9.048, -11.272, 10.619], [5.733, -5.676, 10.646], [1.844, -7.744, 10.763], [8.48, -7.826, 10.658], [5.12, -13.318, 10.682], [5.284, -9.027, 10.73], [1.939, -3.307, 10.684], [8.496, -14.536, 10.66], [6.492, -11.125, 10.746], [3.089, -5.637, 10.758], [0.116, -0.063, 10.751], [4.663, -11.222, 12.557], [1.326, -5.306, 12.581], [8.018, -5.585, 12.244], [0.763, -9.684, 12.549], [7.752, -9.756, 12.541], [4.041, -4.152, 12.293], [4.067, -7.194, 12.406], [0.813, -1.487, 12.803], [7.299, -12.648, 12.342], [-0.015, -7.368, 12.4], [6.558, -7.554, 12.247], [3.152, -1.894, 12.382], [3.146, -9.377, 12.825], [9.732, -9.268, 14.039], [6.448, -3.746, 12.086], [1.894, -10.309, 14.972], [8.957, -11.728, 14.422], [5.792, -5.614, 13.794], [1.839, -7.542, 14.07], [7.949, -7.51, 14.294], [5.322, -13.63, 14.017], [5.545, -9.054, 13.959], [2.426, -3.261, 14.347], [7.88, -14.679, 14.19], [6.506, -11.344, 14.23], [3.374, -5.546, 14.211], [9.242, -5.412, 14.322], [6.975, -12.949, 16.788], [10.106, -18.356, 16.523], [13.467, -17.732, 15.742], [7.595, -20.799, 16.45], [11.223, -21.927, 16.537], [6.47, -16.562, 16.325], [9.95, -14.077, 16.318], [13.721, -24.971, 15.976], [5.521, -11.094, 19.431], [7.928, -15.322, 19.414], [11.779, -15.846, 19.003], [6.772, -18.808, 19.458], [10.393, -19.419, 19.549], [13.854, -20.143, 18.892], [9.187, -22.916, 19.514], [12.914, -23.625, 19.429], [6.745, -13.176, 21.864], [9.168, -17.372, 21.864], [12.802, -18.071, 21.864], [7.957, -20.869, 21.864], [11.59, -21.568, 21.864], [5.534, -16.672, 21.864], [10.379, -13.875, 21.864], [14.013, -25.764, 21.864], [5.534, -11.078, 24.48], [7.957, -15.274, 24.48], [11.59, -15.973, 24.48], [6.745, -18.77, 24.48], [10.379, -19.47, 24.48], [14.013, -20.169, 24.48], [9.168, -22.967, 24.48], [12.802, -23.666, 24.48]]}, "work_of_adhesion_is_capped": "The calculated work to part is larger than the metal's own work of cohesion, so the work of adhesion is the latter. The work to part is the interface's, and a margin of under about 0.1 J/m² doesn't settle which would break first.", "notes_on_the_results": {"warnings": ["The first layer's atoms have moved sideways against one another by 0.8 Å in rms, so that layer has turned or rearranged under the rest of the film, and the results are for that structure. In PET-MAD this placing takes 2.35 J/m² to part, against a median of 2.56 for all 16.", "The ceramic's top, from which the height is taken, is at its highest Pd, and 0.81 Å above the bare face's. Of the atoms in its outer 1 Å, 5 of 9 Pd have risen by 0.12 to 0.91 Å, 2 of 4 Si have risen by 0.16 to 1.41 Å and 2 of 9 Pd have sunk by 0.11 to 0.27 Å. The rest have kept their heights within 0.1 Å.", "By PET-MAD's energies of known phases, these two would react, by 0.51 eV an atom. This is their contact before any new phase has grown."]}, "run_times": ["search of a film's placings with PET-MAD (113 atoms): 214 s on 16 vCPUs (AMD EPYC).", "r²SCAN+rVV10 relaxation of a slab, 5 runs (32 to 113 atoms): 123 to 3,575 s each on 16 vCPUs (AMD EPYC, Intel Xeon)."]}